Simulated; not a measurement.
{"formula": "Li4ScOsO6", "space_group": "C2", "property": "refractive index and optical absorption", "method": {"name": "r²SCAN by independent particles, moved to HSE06's gap, without excitons, local fields, phonons or spin–orbit coupling", "program": "dft", "known_error": "We have no test on magnets, and in our tests on 54 other crystals with direct gaps over 1.2 eV, it missed the refractive index measured below the gap by 3% on average."}, "notes": ["In a magnet one shift for all transitions is crude, and those within an ion's own shell, which colour many such crystals, are missing. If p, d or f levels of Os form a band edge, spin–orbit coupling mixes them, which can brighten a weak or forbidden transition, though not one that parity forbids, and can shrink the spread between polarisations.", "Spin–orbit coupling, which is left out, may change the gap and this spectrum.", "The onsets share the error of HSE06's gap. In our one test on a magnet of a 4d or 5d metal HSE06's gap was about 2 eV wider than the measured one, and in 44 magnetic insulators of 3d metals it missed by 0.7 eV on average.", "The remaining notes are on the crystal's structure and ground state.", "With spin–orbit coupling a gap in r²SCAN is usually too narrow, so it needn't be nearer the real one than the gap without.", "The magnetic orders were compared without spin–orbit coupling, which is strong on Os, and can change which is lowest.", "r²SCAN can choose the wrong magnetic order, or give one to a crystal that really has none."], "caution": "The crystal's structure or ground state is in some doubt; see the notes after the results.", "structure": {"cell": {"a": 5.183, "b": 8.977, "c": 5.138, "beta": 109.54}, "sites": [["Li", "2a", 0, 0, 0], ["Li", "2a", 0, 0.317, 0], ["Li", "2a", 0, 0.6422, 0], ["Li", "2b", 0, 0.1554, 0.5], ["Sc", "2b", 0, 0.822, 0.5], ["Os", "2b", 0, 0.4882, 0.5], ["O", "4c", 0.2295, 0.6474, 0.737], ["O", "4c", 0.2369, 0.4857, 0.2682], ["O", "4c", 0.2383, 0.3344, 0.7343]], "relaxed_in": "r²SCAN", "starting_structure": "a calculated one from the Open Quantum Materials Database"}, "values": {"refractive_index_at_long_wavelengths": 2.07, "electronic_permittivity": 4.28, "refractive_index_at_589_nm": 2.15, "refractive_index_at_589_nm_by_polarisation": {"perpendicular to the ab plane": 2.09, "along a": 2.17, "along b": 2.18}, "birefringence_at_long_wavelengths": 0.079, "birefringence_at_589_nm": 0.09, "abbe_number": 14, "onset_of_direct_absorption_at_1_per_μm_eV": 2.92, "onset_above_band_gap_eV": 0.12, "onset_of_direct_absorption_at_10_per_μm_eV": 3.1, "direct_absorption_at_589_nm_per_μm": 0, "efficiency_of_an_ideal_solar_cell_0.5_μm_thick_by_direct_absorption_percent": 4.1}, "ground_state": {"method": "r²SCAN", "program": "dft", "energy_above_hull_meV_per_atom": 5, "magnetic_order": "antiferromagnetic"}, "notes_on_the_results": {"notes": ["Every transition is moved up by 1.28 eV, which makes the least direct gap 2.90 eV, as in HSE06. The band gap in HSE06 is 2.79 eV, and without phonons nothing is absorbed between the two.", "The transition across r²SCAN's least direct gap is weak: its Kane energy 2|p|²/m is 0.01 eV, as a mean over polarisations. That is summed over the 2 transitions within about 0.03 eV of the lowest. No transition at that point up to 3.0 eV higher has a mean Kane energy of 1 eV.", "Some polarisation reaches 1 per μm at 2.90 eV, and at 2.99 eV all of them do, a spread of 0.08 eV. The first polarisation lies along b and the last at 17° from c, 90° apart.", "Up to 10 eV, the mean ε₂, smoothed by 0.1 eV, has peaks of 2.0 at 3.2 eV, 4.6 at 5.3 eV, 1.2 at 7.0 eV and 6.4 at 8.7 eV.", "Sunlight (AM1.5G) offers 3.2 mA/cm² above the band gap of 2.79 eV, of which a film 500 nm thick on a mirror, with no reflection at its front, absorbs 1.8 by direct transitions. With only the radiative loss of a perfect absorber with that gap, a film's efficiency would be 4.1%.", "The remaining notes are on the crystal's structure and ground state.", "Without a U, the gap in r²SCAN of a compound with moments on an open d shell can be several times too narrow."]}, "run_times": {"this_property": ["HSE06 single point with band energies (24 atoms, 32 k-points, bands at 1 k-point, spin-polarised): 50 s on 16 vCPUs (AMD EPYC).", "r²SCAN single point with independent-particle optics (24 atoms, 256 k-points, 152 bands, k·p interpolation between the k-points, spin-polarised): 1.9 min on 16 vCPUs (AMD EPYC).", "r²SCAN single point with independent-particle optics (24 atoms, 256 k-points, 1 k-point for the optics, 52 empty bands, spin-polarised): 80 s on 16 vCPUs (AMD EPYC).", "Together these used 66 vCPU-minutes."]}}